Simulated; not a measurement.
{"property": "binding energies and charge levels of a defect pair", "host": "monoclinic ZrO₂", "formula": "ZrO2", "space_group": "P2_1/c", "defect": "Ti on a site of Zr next to a vacancy of Zr", "symbol": "Ti_Zr–v_Zr", "method": "The defects' values and the gaps are calculated by DFT, and not measured. The main ones are the hybrid HSE06's, with PBE0's and r²SCAN's beside them where those were obtained. The program is the DFT code, a plane-wave PAW code, at 420 eV, with one mean-value k-point in each supercell. In every functional the cell is held at r²SCAN's lattice, and the host's sites and the distances between them are r²SCAN's. At each charge r²SCAN relaxed many starts in the small cell (sites, bonds made or broken, spins and random moves), and the best of those in the main cell. HSE06 then relaxed the best few at the charges that might be stable, with further starts where a carrier might settle on one atom. PBE0, whose gap is wider, relaxed HSE06's lowest states again. Charged cells have Kumagai and Oba's correction (Phys. Rev. B 89, 195205), by our own code, with the static permittivity. Band edges are the perfect crystal's in the same functional, a hybrid's from a coarse mesh plus r²SCAN's change to a fine one, and they aren't shifted to the measured gap. As a check of the size, r²SCAN's lowest structures were relaxed again in the large cell. There is no spin–orbit coupling, dispersion term or vibrational energy. Each run's spin is collinear and fixed. Open shells with no net spin were tried only on dangling bonds in a covalent crystal, or where some moments had turned over by themselves. Holes on separate anions were mostly tried only with parallel spins, so their net spin is undecided.", "known_error": "Against 60 measured levels of pairs, most of them in Si and none a deep one in an oxide, this method's HSE06 missed by 0.09 eV on average and by at most 0.42, so close levels or spins may be in the wrong order, and 14 of the 60 came out metastable or at or beyond a band's edge. Against 18 measured binding energies HSE06 missed by 0.21 eV on average and by at most 0.74, nearly always binding too strongly. Other functionals' values weren't checked against measurements. Levels in wide-gap oxides and nitrides are probably less sure, since they move with the share of exact exchange. The large cell moved about 95% of r²SCAN's levels and bindings by 0.09 eV or less, though it tends to move a layered host's further. Searching 61 defects again, with three times the random moves, found a lower state in HSE06 for 5 of them, by 0.2 to 0.5 eV, and at 7 of 183 stable charges.", "definitions": "The two parts are nearest neighbours of their kinds of site, and an interstitial lies beside its partner or on an atom beside it. A binding energy is the separate parts' energy less the pair's, so it's positive where they attract. At a fixed charge the parts share it in the cheapest way that their counted states allow, which may leave a hole (h⁺) or an electron (e⁻) to the crystal. At a given Fermi level each has its own stable charge, and electrons come and go at that level. A neutral defect is the lowest of its neutral state and its charged ones with their carriers given to the crystal, at the band's edge or self-trapped. Each charge has the lowest sites, shape and spin that were found for it, so a level may join states on unlike sites. Levels are thermodynamic. Stable charges, structures and unlabelled values are HSE06's. A level at or just beyond an edge is of a localised state, and may lie inside the real gap, above all where HSE06's is too narrow. Another functional's values are for the same charges, from its own valence band, and may lie outside its own gap. They're left out where no such state was obtained in it, or its lowest isn't counted. A state isn't counted if a carrier has over 30% of its weight spread on the far half of the atoms, so shallow, hydrogen-like levels are missing, and such a donor or acceptor shows as charged across the gap. Nor is one in which the host breaks down at an extreme charge, by joining its anions with more holes than the parts bring or by further atoms leaving their sites, though most that have a milder charge's shape do count, as do most pairs with v_O at +2. Such states weren't searched in full. A state's energy is its cell's less the perfect cell's, with its electrons exchanged at the valence band's top and no reservoir for its atoms. Its nearest atoms are in Å from its middle. An atom's moment is the spin in its share of the cell, which can be a neighbour's dangling bond's. A small v is a vacancy.", "notes_with_values_in_HSE06_unless_they_name_another_method": ["Some of these results are doubtful; see the notes after them."], "band_gap_eV": {"HSE06": 5.21, "PBE0": 5.97, "r2SCAN": 4.16}, "binding_energies": {"at_fixed_charge": [{"reaction": "Ti_Zr(0) + v_Zr(0) → Ti_Zr–v_Zr(0)", "binding_eV": {"HSE06": 0.44, "PBE0": 0.44, "r2SCAN": 0.43, "r2SCAN_in_the_large_cell": 0.43}}, {"reaction": "Ti_Zr(0) + v_Zr(-2) → Ti_Zr–v_Zr(-2)", "binding_eV": {"HSE06": 0.62, "PBE0": 0.62, "r2SCAN": 0.46, "r2SCAN_in_the_large_cell": 0.44}}, {"reaction": "Ti_Zr(0) + v_Zr(-4) → Ti_Zr–v_Zr(-4)", "binding_eV": {"HSE06": 0.6, "PBE0": 0.61, "r2SCAN": 0.5, "r2SCAN_in_the_large_cell": 0.44}}, {"reaction": "Ti_Zr(-1) + v_Zr(-4) → Ti_Zr–v_Zr(-5)", "binding_eV": {"HSE06": -0.46, "PBE0": -0.46, "r2SCAN": -0.44, "r2SCAN_in_the_large_cell": -0.51}}], "by_fermi_level_in_HSE06": [{"fermi_level": "the host's own trapped hole's", "reaction": "Ti_Zr(+2) + v_Zr(0) + 2 e⁻ → Ti_Zr–v_Zr(0)", "doubt": "Undecided, since in HSE06 it would move by -0.8 eV with the rearranged states that aren't counted.", "binding_eV": {"HSE06": 0.16}}, {"fermi_level": "mid-gap", "reaction": "Ti_Zr(0) + v_Zr(-4) → Ti_Zr–v_Zr(-4)", "binding_eV": {"HSE06": 0.6}}, {"fermi_level": "the conduction band's bottom", "reaction": "Ti_Zr(-2) + v_Zr(-4) → Ti_Zr–v_Zr(-5) + e⁻", "binding_eV": {"HSE06": -0.56}}], "between_neutral_defects_in_HSE06": {"binding_eV": {"HSE06": 0.44}, "with_their_carriers_in_the_crystal": []}, "further_apart_in_r2SCAN": {"charge": -4, "about": "Some pairings beyond nearest neighbours, on the nearest pair's kinds of site, each relaxed once at its spin, with no search. A negative energy means that it's bound more strongly.", "pairings": [{"sites_apart_Å": 4.56, "energy_above_the_nearest_pair_eV": {"r2SCAN": 0.46}}]}}, "stable_charges_in_HSE06": [0, -2, -4, -5], "charge_transition_levels": [{"transition": "(0/-2)", "above_valence_band_eV": {"HSE06": 1.92, "PBE0": 2.31, "r2SCAN": 1.21, "r2SCAN_in_the_large_cell": 1.21}, "below_conduction_band_in_HSE06_eV": 3.29}, {"transition": "(-2/-4)", "above_valence_band_eV": {"HSE06": 2.01, "PBE0": 2.39, "r2SCAN": 1.2, "r2SCAN_in_the_large_cell": 1.2}, "below_conduction_band_in_HSE06_eV": 3.2}, {"transition": "(-4/-5)", "above_valence_band_eV": {"HSE06": 4.77, "PBE0": 5.16, "r2SCAN": 4.28, "r2SCAN_in_the_large_cell": 4.29}, "below_conduction_band_in_HSE06_eV": 0.43}], "levels_of_metastable_charges_between": [{"transition": "(0/-1)", "above_valence_band_eV": {"HSE06": 1.98, "r2SCAN": 1.17}, "below_conduction_band_in_HSE06_eV": 3.22}, {"transition": "(-1/-2)", "above_valence_band_eV": {"HSE06": 1.86, "r2SCAN": 1.25}, "below_conduction_band_in_HSE06_eV": 3.35}, {"transition": "(-2/-3)", "above_valence_band_eV": {"HSE06": 2.32, "r2SCAN": 1.36}, "below_conduction_band_in_HSE06_eV": 2.89}, {"transition": "(-3/-4)", "above_valence_band_eV": {"HSE06": 1.7, "r2SCAN": 1.03}, "below_conduction_band_in_HSE06_eV": 3.51}], "parts_alone": {"Ti_Zr": {"stable_charges_in_HSE06": [2, 1, 0, -1, -2], "charge_transition_levels": [{"transition": "(+2/+1)", "above_valence_band_eV": {"HSE06": 0.23, "PBE0": 0.61}, "below_conduction_band_in_HSE06_eV": 4.98}, {"transition": "(+1/0)", "above_valence_band_eV": {"HSE06": 0.39, "PBE0": 0.78, "r2SCAN": -0.24}, "below_conduction_band_in_HSE06_eV": 4.82}, {"transition": "(0/-1)", "above_valence_band_eV": {"HSE06": 3.71, "PBE0": 4.09, "r2SCAN": 3.35, "r2SCAN_in_the_large_cell": 3.35}, "below_conduction_band_in_HSE06_eV": 1.5}, {"transition": "(-1/-2)", "above_valence_band_eV": {"HSE06": 5.11, "PBE0": 5.51, "r2SCAN": 4.25, "r2SCAN_in_the_large_cell": 4.25}, "below_conduction_band_in_HSE06_eV": 0.1}]}, "v_Zr": {"stable_charges_in_HSE06": [0, -1, -4], "charge_transition_levels": [{"transition": "(0/-1)", "above_valence_band_eV": {"HSE06": 1.96, "PBE0": 2.34, "r2SCAN": 1.13, "r2SCAN_in_the_large_cell": 1.1}, "below_conduction_band_in_HSE06_eV": 3.24}, {"transition": "(-1/-4)", "above_valence_band_eV": {"HSE06": 2.02, "PBE0": 2.41, "r2SCAN": 1.25, "r2SCAN_in_the_large_cell": 1.24}, "below_conduction_band_in_HSE06_eV": 3.19}], "levels_of_metastable_charges_between": [{"transition": "(-1/-2)", "above_valence_band_eV": {"HSE06": 2.06, "PBE0": 2.45, "r2SCAN": 1.31, "r2SCAN_in_the_large_cell": 1.33}, "below_conduction_band_in_HSE06_eV": 3.15}, {"transition": "(-2/-3)", "above_valence_band_eV": {"HSE06": 2.27, "PBE0": 2.65, "r2SCAN": 1.39, "r2SCAN_in_the_large_cell": 1.36}, "below_conduction_band_in_HSE06_eV": 2.93}, {"transition": "(-3/-4)", "above_valence_band_eV": {"HSE06": 1.73, "PBE0": 2.12, "r2SCAN": 1.05, "r2SCAN_in_the_large_cell": 1.04}, "below_conduction_band_in_HSE06_eV": 3.48}]}}, "states": [{"method": "HSE06", "charge": 0, "stable_for_fermi_levels_eV": [0.0, 1.92], "net_spin_μB": 0, "structure": "One O lies between the sites, with 2 O at 1.40 to 1.42 Å and 1 Zr at 2.67 Å. One Ti lies 0.32 Å from a 7-fold site of Zr, with 6 O at 1.85 to 2.16 Å. A 3-fold site of O is empty, 1.70 Å from the O and 2.36 Å from the Ti. A 7-fold site of Zr is empty, 1.02 Å from the O and 4.21 Å from the Ti. The two empty sites are 2.07 Å apart. Those two atoms are 3.99 Å apart.", "energy_eV": {"HSE06": 5889.21}, "of_which_Kumagai_Oba_correction_eV": 0, "nearest_atoms": ["O 0.52 -1.28 -0.31", "Ti -1.62 1.97 0.60", "O 0.17 -2.35 0.53", "O 0.50 -1.74 -1.65", "O 0.06 2.74 0.61", "O -2.55 3.24 1.64", "O -0.76 0.99 2.09", "O -2.23 3.21 -0.91", "O -2.25 0.69 -1.03", "O -3.10 0.66 1.41", "Zr -1.11 -0.48 -2.26", "O 2.17 0.72 1.52", "O 3.15 -2.16 -1.19", "O 2.64 -2.07 1.77", "O 2.67 0.79 -1.31", "O 0.17 0.95 -2.86", "O -2.18 -2.02 -0.99"], "next_state_found": {"method": "HSE06", "higher_by_eV": {"HSE06": 0.15}, "net_spin_μB": 0, "structure": "One O lies between the sites, with 2 O at 1.40 to 1.42 Å and 1 Zr at 2.61 Å. One Ti lies on a 7-fold site of Zr, with 7 O at 1.85 to 2.47 Å. A 3-fold site of O is empty, 1.70 Å from the O and 4.11 Å from the Ti. A 7-fold site of Zr is empty, 1.16 Å from the O and 4.07 Å from the Ti. The two empty sites are 2.07 Å apart. Those two atoms are 3.09 Å apart."}}, {"method": "HSE06", "charge": -1, "stable_for_fermi_levels_eV": null, "net_spin_μB": 1, "structure": "One O lies between the sites, with 1 O at 1.30 Å. One Ti lies on a 7-fold site of Zr, with 6 O at 1.73 to 2.41 Å. A 3-fold site of O is empty, 1.54 Å from the O and 2.30 Å from the Ti. A 7-fold site of Zr is empty, 1.42 Å from the O and 3.37 Å from the Ti. The two empty sites are 2.07 Å apart. Those two atoms are 3.14 Å apart. Its largest moments, in μB, are 0.67 on O and 0.29 on O.", "energy_eV": {"HSE06": 5891.194}, "of_which_Kumagai_Oba_correction_eV": 0.393}, {"method": "HSE06", "charge": -2, "stable_for_fermi_levels_eV": [1.92, 2.01], "net_spin_μB": 0, "structure": "One Ti lies 0.46 Å from a 7-fold site of Zr, with 6 O at 1.80 to 2.22 Å. One O lies between the sites, with 1 O at 1.44 Å, 1 Ti at 1.98 Å and 2 Zr at 2.15 to 2.84 Å. A 7-fold site of Zr is empty, 4.20 Å from the Ti and 3.26 Å from the O. A 3-fold site of O is empty, 2.42 Å from the Ti and 1.21 Å from the O. The two empty sites are 2.07 Å apart. Those two atoms are 1.98 Å apart.", "energy_eV": {"HSE06": 5893.051}, "of_which_Kumagai_Oba_correction_eV": 0.899, "nearest_atoms": ["Ti 1.04 1.56 -0.79", "O 0.97 0.11 0.56", "O 2.23 0.05 1.25", "O -0.59 2.33 -0.74", "O 2.11 2.81 -1.70", "O 0.30 0.60 -2.28", "O 1.77 2.63 0.87", "O -0.64 -2.97 -0.79", "Zr 0.48 -1.07 2.29", "O 2.64 0.18 -1.46", "O -1.11 -2.06 2.02", "O -2.61 0.25 -1.58", "O -3.64 -2.64 1.13", "O -3.11 0.32 1.26", "O -3.16 -2.55 -1.82", "O 1.71 -2.52 0.96", "O -0.60 0.56 2.90", "Zr 3.28 -1.41 -0.09"], "next_state_found": {"method": "HSE06", "higher_by_eV": {"HSE06": 0.19}, "net_spin_μB": 0, "structure": "One O lies between the sites, with 1 O at 1.42 Å and 2 Zr at 2.24 to 2.32 Å. One Ti lies on a 7-fold site of Zr, with 6 O at 1.84 to 2.45 Å. A 7-fold site of Zr is empty, 2.19 Å from the O and 3.56 Å from the Ti. A 3-fold site of O is empty, 1.48 Å from the O and 2.36 Å from the Ti. The two empty sites are 2.05 Å apart. Those two atoms are 3.63 Å apart."}}, {"method": "HSE06", "charge": -3, "stable_for_fermi_levels_eV": null, "net_spin_μB": 1, "structure": "One Ti lies 0.33 Å from a 7-fold site of Zr, with 6 O at 1.83 to 2.19 Å. A 7-fold site of Zr is empty, 4.08 Å from the Ti. Its largest moments, in μB, are 0.50 on O and 0.49 on O.", "energy_eV": {"HSE06": 5895.367}, "of_which_Kumagai_Oba_correction_eV": 1.596}, {"method": "HSE06", "charge": -4, "stable_for_fermi_levels_eV": [2.01, 4.77], "net_spin_μB": 0, "structure": "One Ti lies on a 7-fold site of Zr, with 6 O at 1.71 to 2.30 Å. A 7-fold site of Zr is empty, 3.90 Å from the Ti.", "energy_eV": {"HSE06": 5897.069}, "of_which_Kumagai_Oba_correction_eV": 2.444, "nearest_atoms": ["Ti 1.39 1.34 -0.28", "O 0.65 0.07 0.60", "O -0.15 2.44 -0.50", "O 0.78 0.68 -2.07", "O 2.19 2.63 1.18", "O 3.03 0.23 -1.08", "O -0.18 -2.97 -0.49", "O 2.65 2.90 -1.40", "O -0.56 -2.04 2.32", "O -2.15 0.30 -1.29", "O -3.16 -2.57 1.42", "O -2.65 0.38 1.57", "O -2.68 -2.52 -1.52", "O 2.90 0.06 1.69"], "next_state_found": {"method": "HSE06", "higher_by_eV": {"HSE06": 0.05}, "net_spin_μB": 0, "structure": "One Ti lies 0.50 Å from a 7-fold site of Zr, with 6 O at 1.75 to 2.56 Å. A 7-fold site of Zr is empty, 2.85 Å from the Ti."}}, {"method": "HSE06", "charge": -5, "stable_for_fermi_levels_eV": [4.77, 5.21], "net_spin_μB": 1, "structure": "One Ti lies on a 7-fold site of Zr, with 7 O at 1.80 to 2.54 Å. A 7-fold site of Zr is empty, 3.84 Å from the Ti. Its largest moments, in μB, are 0.90 on Ti.", "energy_eV": {"HSE06": 5901.842}, "of_which_Kumagai_Oba_correction_eV": 3.439, "nearest_atoms": ["Ti 1.40 -1.28 -0.27", "O -0.13 -0.36 -0.51", "O 0.36 -2.90 0.57", "O 0.71 -2.10 -2.11", "O 0.45 2.45 0.60", "O 3.09 -2.45 -1.15", "O 2.21 0.14 1.29", "O 2.64 0.26 -1.39", "O -0.67 0.59 2.43", "O -2.18 2.91 -1.30", "O -3.19 0.03 1.42", "O -2.68 0.11 -1.51", "O -2.67 3.00 1.56", "O 2.73 -2.45 1.56"], "next_state_found": {"method": "HSE06", "higher_by_eV": {"HSE06": 0.1}, "net_spin_μB": 1, "structure": "One Ti lies on a 7-fold site of Zr, with 7 O at 1.99 to 2.44 Å. A 7-fold site of Zr is empty, 4.06 Å from the Ti. Its largest moments, in μB, are 0.89 on Ti."}}, {"method": "HSE06", "charge": -6, "stable_for_fermi_levels_eV": null, "net_spin_μB": 0, "structure": "One Ti lies between the sites, with 5 O at 1.94 to 2.06 Å and 1 Zr at 2.78 Å. A 7-fold site of Zr is empty, 2.62 Å from the Ti. A 7-fold site of Zr is empty, 2.03 Å from the Ti. The two empty sites are 4.56 Å apart.", "energy_eV": {"HSE06": 5908.02}, "of_which_Kumagai_Oba_correction_eV": 4.377}], "search": {"charges_tried": [-6, -5, -4, -3, -2, -1, 0, 1, 2], "r2SCAN_relaxations_in_the_small_cell": 593, "r2SCAN_relaxations_in_the_main_cell": 71, "HSE06_relaxations": 60}, "host_crystal": {"lattice": "relaxed in r²SCAN", "primitive_cell_Å": ["5.1540 0.0000 -0.0098", "0.0000 5.2256 0.0000", "-0.8618 0.0000 5.2606"], "atoms_Å": ["Zr 0.9036 0.2201 1.5249", "Zr 3.3885 5.0055 3.7259", "Zr 3.8195 2.8328 1.0956", "Zr 0.4727 2.3927 4.1552", "O -0.1904 3.8812 2.7459", "O 4.4826 1.3444 2.5049", "O 4.0516 1.2684 5.1352", "O 0.2405 3.9572 0.1156", "O 1.6574 0.8734 3.4432", "O 2.6348 4.3522 1.8076", "O 2.2039 3.4861 4.4379", "O 2.0883 1.7394 0.8129"], "static_permittivity_in_r2SCAN_xx_yy_zz": [22.5, 21.0, 16.8], "supercells": {"small": {"atoms": 72, "nearest_image_Å": 9.6}, "main": {"atoms": 144, "nearest_image_Å": 12.5, "matrix": [[-1, -2, -1], [1, -2, 1], [-2, 1, 1]], "k_point": [0.23, -0.23, 0.208]}, "large": {"atoms": 288, "nearest_image_Å": 16}}}, "notes_on_the_results": {"notes_with_values_in_HSE06_unless_they_name_another_method": ["Ti_Zr–v_Zr(0) has more of the host's atoms off their sites than at -4, so its further carriers may be held by the rearranged host as much as by the defect.", "Ti_Zr–v_Zr(-2) has more of the host's atoms off their sites than at -4, so its further carriers may be held by the rearranged host as much as by the defect.", "Ti_Zr–v_Zr(-5) has more electrons than such parts usually hold, near the conduction band, so some may be the host's own.", "Ti_Zr–v_Zr(-5) has a charge correction of 3.4 eV, so its energy is less sure.", "In r²SCAN, at some Fermi levels, the atoms of Ti_Zr–v_Zr are lower as another defect of charge +1, which isn't counted. There: One O lies 0.82 Å from a 7-fold site of Zr, with 2 O at 1.30 to 1.40 Å. One Ti lies 0.31 Å from a 7-fold site of Zr, with 6 O at 1.85 to 2.17 Å. A 3-fold site of O is empty, 1.90 Å from the O and 2.36 Å from the Ti. Those two atoms are 4.18 Å apart. Its largest moments, in μB, are 0.41 on O and 0.39 on O.", "Ti_Zr–v_Zr(+1) has a state in which atoms of the host have joined or left their sites to take the further holes, which isn't counted. It would lie under the less positive charges for a Fermi level below 1.25 eV.", "Ti_Zr–v_Zr(+2) has a state in which atoms of the host have joined or left their sites to take the further holes, which isn't counted. It would lie under the less positive charges for a Fermi level below 0.72 eV.", "Ti_Zr(+2) has a state in which atoms of the host have joined or left their sites to take the further holes, which isn't counted. It would lie under the less positive charges for a Fermi level below 0.83 eV. The state that is given lies 1.04 eV above it.", "Ti_Zr(+3) has a state in which atoms of the host have joined or left their sites to take the further holes, which isn't counted. It would lie under the less positive charges for a Fermi level below 0.62 eV.", "v_Zr(0) has more of the host's atoms off their sites than at -4, so its further carriers may be held by the rearranged host as much as by the defect.", "v_Zr(-1) has more of the host's atoms off their sites than at -4, so its further carriers may be held by the rearranged host as much as by the defect.", "v_Zr(-2) has more of the host's atoms off their sites than at -4, so its further carriers may be held by the rearranged host as much as by the defect.", "In r²SCAN, at some Fermi levels, the atoms of v_Zr are lower as another defect of charge +1, which isn't counted. There: One O lies 0.83 Å from a 7-fold site of Zr, with 2 O at 1.31 to 1.40 Å. A 3-fold site of O is empty, 1.84 Å from the O. Its largest moments, in μB, are 0.40 on O, 0.39 on O and 0.10 on O.", "v_Zr(+1) has a state in which atoms of the host have joined or left their sites to take the further holes, which isn't counted. It would lie under the less positive charges for a Fermi level below 0.80 eV.", "v_Zr(+2) has a state in which atoms of the host have joined or left their sites to take the further holes, which isn't counted. It would lie under the less positive charges for a Fermi level below 0.60 eV.", "In HSE06 the host traps a hole by itself, 0.17 eV from the band's edge, so a further one that a defect holds no more than 0.05 eV deeper isn't counted."]}, "run_times": ["search of many r²SCAN relaxations, four at a time, in the small cell, 14 runs (71 to 72 atoms): 844 to 3,264 s each on 16 vCPUs (AMD EPYC).", "r²SCAN relaxation, in the main cell, 73 runs: 39 to 406 s each on 8 vCPUs (AMD EPYC, Intel Xeon).", "HSE06 band edges, in the primitive cell (12 atoms): 15 s on 32 vCPUs (AMD EPYC).", "r²SCAN band edges, in the primitive cell, 2 runs (12 atoms): 4 to 33 s each on 32 vCPUs (AMD EPYC).", "HSE06 relaxation, in the main cell, 61 runs: 7 to 35 s each on one H100.", "r²SCAN relaxation, in the large cell, 5 runs: 4 to 10 s each on one H100.", "PBE0 relaxation, in the main cell, 5 runs: 5 to 9 s each on one H100.", "PBE0 band edges, in the primitive cell (12 atoms): 13 s on 32 vCPUs (AMD EPYC)."]}